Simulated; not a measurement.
{"material": "an amorphous solid of 30.0% Si, 70.0% Te by atoms", "nominal_atomic_percent": {"Si": 30.0, "Te": 70.0}, "how_its_cells_were_made": "A learned potential (a NEP) cooled 6 melts of about 100 atoms (starting temperature 1200 K) at 0.7 K/ps, under 0.3 GPa, and another, PET-MAD, annealed them. VASP, in r²SCAN+rVV10 without spin, then relaxed each glass's atoms and volume at 0 K. The melts were cooled under a load, which was chosen to bring six trial glasses near their measured densities. So fast a quench leaves more disorder than a real glass has, and the composition may really crystallise or unmix.", "cell": "Number 1 of 6. One cell's values scatter about the glass's.", "atoms_in_the_cell": {"Si": 30, "Te": 70}, "structure": {"method": "A learned potential's quench, last relaxed in r²SCAN+rVV10 by our DFT code.", "cubic_cell_side_angstrom": 15.42, "positions_angstrom": {"Si": [[10.06, 3.08, 2.12], [7.27, 0.78, 10.6], [8.93, 11.65, 15.22], [9.48, 10.2, 11.82], [8.57, 4.89, 5.09], [1.9, 11.51, 5.14], [11.91, 6.75, 6.05], [13.6, 11.71, 4.4], [1.9, 8.96, 14.76], [3.86, 9.71, 0.35], [10.94, 12.53, 2.67], [4.95, 12.61, 6.82], [7.31, 8.29, 14.05], [1.81, 0.82, 0.3], [2.32, 12.7, 14.27], [14.28, 15.4, 8.33], [0.59, 12.39, 6.87], [2.74, 6.48, 1.3], [13.31, 4.2, 3.36], [11.46, 3.42, 0.27], [1.75, 2.97, 3.69], [13.39, 7.09, 9.7], [7.32, 14.34, 9.04], [3.75, 11.36, 8.37], [12.29, 4.96, 12.56], [15.04, 5.79, 10.78], [4.58, 0.44, 13.44], [7.33, 11.94, 9.16], [3.06, 9.23, 7.77], [10.66, 0.46, 9.17]], "Te": [[1.39, 10.71, 12.99], [3.26, 2.41, 12.47], [1.59, 12.43, 9.21], [11.67, 2.37, 3.9], [7.02, 12.37, 1.28], [12.34, 13.91, 4.26], [1.38, 2.94, 14.52], [6.49, 1.9, 3.4], [14.44, 6.14, 13.18], [0.46, 1.31, 9.82], [4.16, 5.87, 6.33], [14.1, 6.79, 7.29], [12.48, 6.6, 3.6], [8.61, 12.78, 3.53], [9.34, 9.13, 0.0], [14.17, 3.58, 9.73], [4.65, 8.05, 2.05], [15.28, 4.07, 4.96], [0.05, 14.76, 6.18], [2.32, 9.02, 5.38], [3.37, 12.08, 1.08], [5.34, 10.79, 10.28], [1.33, 8.95, 9.61], [10.65, 5.46, 14.4], [7.98, 8.18, 11.63], [12.09, 10.29, 2.96], [3.87, 13.0, 4.6], [5.22, 2.13, 9.89], [9.23, 2.32, 10.09], [11.31, 5.8, 10.34], [11.72, 14.63, 11.07], [9.33, 14.55, 7.52], [9.11, 8.65, 4.43], [10.5, 4.8, 6.76], [8.52, 12.29, 12.82], [0.84, 0.86, 2.61], [8.58, 1.07, 1.75], [7.66, 2.61, 5.76], [15.18, 8.95, 0.62], [5.24, 14.94, 7.72], [2.01, 6.28, 10.17], [7.1, 0.54, 13.12], [11.23, 1.33, 14.41], [7.81, 4.62, 12.67], [4.3, 0.42, 0.52], [13.18, 9.54, 10.39], [8.76, 5.16, 2.61], [6.19, 4.69, 10.43], [13.21, 13.27, 9.23], [2.51, 3.94, 7.55], [12.37, 1.44, 7.57], [3.54, 4.39, 2.51], [14.02, 10.82, 6.74], [6.57, 5.97, 14.74], [0.57, 7.01, 2.44], [5.53, 10.09, 13.93], [10.99, 13.02, 0.2], [7.13, 11.37, 6.7], [12.78, 2.49, 12.28], [13.84, 4.1, 0.91], [3.24, 2.12, 5.57], [2.61, 6.61, 14.16], [3.94, 13.57, 12.53], [9.7, 11.06, 9.47], [11.71, 9.39, 12.73], [0.39, 11.95, 3.18], [7.23, 6.99, 5.59], [0.46, 14.34, 14.71], [10.78, 8.92, 6.58], [4.91, 7.63, 8.32]]}}, "density": {"method": "The volume that VASP's r²SCAN+rVV10 gave after the learned potential's quench.", "known_error": "It was about 4% under the measured density in 32 chalcogenide glasses and films.", "g_per_cm3": 4.43}, "thermal_conductivity": {"method": "Calculated by the harmonic theory of Allen and Feldman, in r²SCAN+rVV10 without spin, by our plane-wave PAW DFT code. That relaxed the cell's atoms again at its volume, to 0.003 eV/Å, and found its force constants by perturbation theory, at 300 eV and Γ. They were interpolated to 4×4×4 wavevectors, with the long-ranged forces of the Born charges. A mode's diffusivity sums its couplings to the others by the heat flux, and we gave that sum's delta function a Gaussian's standard deviation of 0.32 meV, which is four spacings of the lower half of the modes. The modes have Bose–Einstein statistics, and the structure is frozen at every temperature. Anharmonicity, the long free paths of sound waves, any electrons' heat and a film's interfaces are left out.", "known_error": "It usually reads low, and it failed its check on changes. For about 35 chalcogenide glasses and films at room temperature, it gave a median of about 0.75 of the measured value, and 0.6 to 1.15 for eight in ten. Most bulk selenides read about 0.7, as did Ge₂Sb₂Te₅, the best-measured film, while one laboratory's films and two Te-rich glasses mostly read high. It followed the changes among bulk Ge–Ga–Se glasses, but among like tellurides it did worse than assuming none. Other temperatures are unchecked, and many such glasses soften or crystallise below 600 K.", "at_300_k_w_per_m_k": 0.104, "along_x_y_and_z_at_300_k_w_per_m_k": [0.108, 0.104, 0.0999], "by_temperature_w_per_m_k": {"100 K": 0.092, "150 K": 0.0978, "200 K": 0.101, "250 K": 0.103, "300 K": 0.104, "400 K": 0.105, "500 K": 0.106, "600 K": 0.106}}, "dielectric_response": {"method": "Perturbation theory in r²SCAN+rVV10 by our DFT code, on one shifted k-point, with the ions' part from the harmonic modes at Γ. One soft mode can dominate that part in a cell.", "known_error": "These weren't checked against measurements, and defect levels in a quenched cell's gap can inflate them. In 99 chalcogenide cells the electronic constant was a median 6% above that of a method in VASP, and the static one 9%.", "electronic_dielectric_constant": 8.26, "static_dielectric_constant": 10.4, "mean_born_charges_e": {"Si": 1.67, "Te": -0.72}}, "run_times": ["r²SCAN+rVV10 relaxation, perturbation theory with a field and Allen–Feldman sums in our DFT code (100 atoms): 2,615 s on 16 vCPUs (AMD EPYC)."]}